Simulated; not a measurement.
{"formula": "Zn2GeSiN4", "space_group": "P2_1", "property": "point defect", "of": {"defect": "Ge on Zn's site", "site": ["Zn", "2a", 0.4106, 0.5009, 0.8788]}, "method": {"name": "HSE06 supercell at one k-point, with the atoms held where r²SCAN left them after a search in PBEsol, and corrected for its size", "program": "VASP 6.6.1, with our DFT code for the band gap and the permittivities, and pydefect 0.10.1 for the correction"}, "notes": ["Charges from +2 to 0 were calculated, in a supercell of 64 atoms whose images lie 9.7 Å apart. There, at one mean-value k-point, away from Γ, VASP relaxed twelve defect structures with PBEsol, and then, with r²SCAN, the best at each charge that the defect held. A relaxation stops, often at its first step in the second functional, once it is predicted to gain under 4 meV more in the first or 8 meV in the second, and that gain is counted. One that runs out of steps may have up to 50 meV left. The size correction (after Kumagai and Oba) uses a static permittivity of 9.3 to 10.1 by axis. Of two sites it is on the one that is lowest at a charge of +2, by 0.08 eV in PBEsol. Its other charges were started only there, and on another site its levels may differ.", "Only the nearest neighbours are listed, so longer bonds may be left out.", "The remaining notes are on the crystal's structure and ground state.", "The gap in r²SCAN is typically 20 to 30% too narrow, by our tests."], "caution": "Some of these results are doubtful; see the notes after them.", "values": {"host_band_gap_eV": 4.16, "stable_charges": [2, 0], "further_charges_may_be_stable": true, "transition_levels": [{"charges": "+2/0", "above_valence_band_eV": 3.33, "below_conduction_band_eV": 0.83}]}, "structure": {"cell": {"a": 5.343, "b": 5.098, "c": 6.342, "beta": 90.25}, "sites": [["Zn", "2a", 0.0787, 0, 0.3721], ["Zn", "2a", 0.4106, 0.5009, 0.8788], ["Ge", "2a", 0.4245, 0.503, 0.3704], ["Si", "2a", 0.0742, -0.0011, 0.8786], ["N", "2a", 0.0573, 0.3423, 0.9035], ["N", "2a", 0.091, 0.4007, 0.3482], ["N", "2a", 0.3864, 0.8991, 0.8603], ["N", "2a", 0.4361, 0.8653, 0.3879]], "relaxed_in": "r²SCAN", "starting_structure": "a calculated one from the Materials Project"}, "ground_state": {"method": "r²SCAN", "program": "our DFT code", "energy_above_hull_meV_per_atom": 6, "magnetic_order": "none"}, "notes_on_the_results": {"notes": ["VASP then ran HSE06 on four of the defect's structures and on the perfect cell, with the atoms held. Those are the states that were stable in r²SCAN or might become so, and the hybrid hasn't tested any other charge. The valence-band top is the perfect cell's highest level, moved by r²SCAN's step from its k-point to the true top, and the gap of 4.2 eV is HSE06's by our DFT code.", "As the Fermi level rises through the gap, the defect's charge goes from +2 to 0. (+2/0) lies 3.33 eV above the valence-band top and 0.83 eV below the conduction-band bottom. It takes more than one electron at once (negative U), and there the charge +1 lies 0.18 eV higher. No negative state was found to be stable in the gap.", "Counting from the valence-band top, the study from r²SCAN's energies, in the same gap, has (+2/+1) at 3.16 eV; (+1/0) unsettled at 3.45 eV. That study's energy at a charge of +1 isn't plain r²SCAN's, whose self-interaction tends to spread a carrier. The trapped electron's energy is taken from its orbital, as calculated in the same structure without that carrier. Not all of that study's levels are settled.", "At a charge of +2, it has 4 N at 1.89 to 1.92 Å, where Zn had 4 N at 2.01 to 2.06 Å. At a charge of 0, it has 4 N at 2.06 to 2.42 Å, where Zn had 4 N at 2.01 to 2.06 Å.", "With self-interaction taken out, the study in r²SCAN traps an electron 1.00 eV from the conduction-band bottom, at a charge of +1. Methods can differ by half an eV or more on such a carrier, even on one structure.", "No run was made at a negative charge, since the search stops where PBEsol shows no level of the defect's own for more electrons, so such a state isn't ruled out.", "HSE06 often makes so wide a gap too narrow, by a few tenths of an eV or, in the widest, by over 2 eV, so levels may lie further from one edge or both than is given, and one just inside the true gap may be missed."], "on_the_method": {"known_error": "This sort of defect wasn't checked systematically, but donors' levels deeper than 0.1 eV were 0.3 eV from measured ones on average, and anion vacancies' 0.5 eV."}}, "run_times": {"this_property": ["Our DFT code, r²SCAN single point (16 atoms, 54 k-points): 17 s on 4 vCPUs (Intel Xeon Platinum 8259CL).", "Our DFT code, HSE06 single point with band energies (16 atoms, 36 k-points, bands at 3 k-points): 67 s on 16 vCPUs (Intel Xeon).", "Our DFT code, r²SCAN single point with band energies (16 atoms, 108 k-points, bands at 4 k-points): 25 s on 4 vCPUs (Intel Xeon 6975P-C).", "Our DFT code, r²SCAN DFPT Γ-point phonons, permittivity and Born charges with their ground state (16 atoms, 54 k-points, further k-points of its own for the field's response): 1.7 min on 4 vCPUs (Intel Xeon 6975P-C).", "pydefect, finite-size charge corrections, 18 runs: 2 to 4 s each on 4 vCPUs, summing to 51 s.", "Its runs, timed or not, include those on the perfect crystal, and the semilocal search for the defect's structures."]}}